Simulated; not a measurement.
{"formula": "LaBi2Cu2O4Se2", "space_group": "I4/mmm", "property": "electric field gradients and quadrupole couplings", "method": {"name": "r²SCAN+rVV10", "program": "dft", "known_error": "In our tests on 74 crystals, 83 quadrupole couplings of various elements lay typically 10% from the measured ones, and within 25% four times in five, though small ones can be far off."}, "notes": ["The gradients are for atoms at rest. Vzz is the tensor's principal value of largest size. A coupling is the size of eQVzz/h, for the isotope's tabulated quadrupole moment Q (Stone, IAEA, INDC(NDS)-0833, 2021, and for Bi arXiv:2503.19488). The gradients are calculated with harder PAW data than usual, which can change the gradients at elements other than Bi by about a tenth.", "Spin–orbit coupling is left out, which can move the gradients at and beside Bi. In our tests it moved some heavy elements' by next to nothing, and Bi's in Bi₂Se₃ by over half."], "caution": "Some of these results are doubtful; see the notes after them.", "values": {"sites": {"La": {"Vzz_1e21_V_per_m2": -13.8, "asymmetry": 0.0, "isotope": "139La", "quadrupole_coupling_size_MHz": 68.9, "highest_NQR_line_MHz": 14.8}, "Bi": {"Vzz_1e21_V_per_m2": -19.9, "asymmetry": 0.0, "Vzz_axis": "along c", "isotope": "209Bi", "quadrupole_coupling_size_MHz": 203, "highest_NQR_line_MHz": 33.9}, "Cu": {"Vzz_1e21_V_per_m2": 2.61, "asymmetry": 0.0, "isotope": "63Cu", "quadrupole_coupling_size_MHz": 13.9, "highest_NQR_line_MHz": 6.94}, "O": {"Vzz_1e21_V_per_m2": 7.65, "asymmetry": 0.93, "isotope": "17O", "quadrupole_coupling_size_MHz": 4.73, "highest_NQR_line_MHz": 1.27}, "Se": {"Vzz_1e21_V_per_m2": -9.21, "asymmetry": 0.0}}}, "structure": {"cell": {"a": 3.931, "c": 24.76}, "sites": [["La", "2a", 0, 0, 0], ["Bi", "4e", 0, 0, 0.3951], ["Cu", "4d", 0, 0.5, 0.25], ["O", "8g", 0, 0.5, 0.0614], ["Se", "4e", 0, 0, 0.1909]], "relaxed_in": "r²SCAN+rVV10", "starting_structure": "a calculated one from the Alexandria database"}, "ground_state": {"method": "r²SCAN+rVV10", "program": "dft", "energy_above_hull_meV_per_atom": 0, "magnetic_order": "none"}, "notes_on_the_results": {"notes": ["By Löwdin's projections, Bi's p orbital along the axis of Vzz holds 0.68 electrons, and the two across it 0.55 each on average. These counts move charge from anions to cations, so they compare only between sites with like neighbours, and to about 0.03 electron. In our tests an imbalance of under 0.2 electron followed the gradient poorly.", "At La, Cu, O and Se, a coarser mesh of k-points may change the gradient by up to a quarter, or by 0.04 × 10²¹ V/m² where it is small.", "Where the asymmetry is near 1, Vzz's sign and axis say little.", "The remaining notes are on the crystal's structure and ground state.", "The ground state's Fermi level lies about 0.4 eV below a gap of about 0.4 eV, with 1 hole between them for every 11 atoms."]}, "run_times": {"this_property": ["r²SCAN+rVV10 single point with electric field gradients (11 atoms, 1,024 k-points, 800 eV cutoff): 40 s on 16 vCPUs (AMD EPYC).", "r²SCAN+rVV10 single point with electric field gradients (11 atoms, 484 k-points, 800 eV cutoff): 80 s on 4 vCPUs (AMD EPYC).", "r²SCAN+rVV10 single point (11 atoms, 484 k-points): 36 s on 4 vCPUs (AMD EPYC).", "Together these used 18 vCPU-minutes."]}}